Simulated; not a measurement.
{"formula": "Ba2LaAg5Se6", "space_group": "C2/m", "property": "orbital make-up of the electronic states", "method": {"name": "r²SCAN+rVV10, with Löwdin's projections of the states", "program": "our DFT code", "known_error": "In our tests on 61 crystals, our DFT code and VASP agreed within 0.05 eV on a centre and 1 point on a share nine times in ten, but another choice of orbitals often changes a share by 10 to 60% of itself, and typically moves a centre by 0.1 eV, or by 0.3 for an early metal's d and 0.7 for a metal's p."}, "notes": ["Our DFT code projects the states on free atoms' orbitals, made orthogonal by Löwdin's method, and our own script averages over energy, so counts and shares are approximate.", "A shell's centre is the mean energy of the middle 80% of its filled states, over all its element's atoms, and its marks are the means around their 10% and 90% points. Its count includes its share of the bonds, so a formally empty shell has one too.", "Energies are from the valence-band top, and states are counted down to −12 eV, or −17 for Ba 5p, La 5d and Se 4p. A shell may have gaps between its marks, so its centre is a mean and needn't be a level. Weight in a distant band can pull a mark far out, and the centre too.", "The shares of the highest filled and the lowest empty state are means over any states that are degenerate with them. Those within 0.3 eV can differ, since a flatter band nearby can outweigh that state.", "The rest of the states lies in shells that aren't named, such as most elements' outer s, or in no orbital, as between the atoms. Most metals' empty p shells aren't projected on, so their neighbours' counts and shares take in part of that weight.", "The empty d shell of Ba is projected on for the shares, and not for the counts.", "The d shells of Ba and La are wide enough to take in part of the neighbours' states, so their weight in the filled states can be too high.", "The f shell of La is empty in the free atom, so its count is mixed in from other states, and its weight in the filled states depends much on the projection.", "These states are calculated without spin–orbit coupling, which would split Ba 5p and Se 4p.", "The remaining notes are on the crystal's structure and ground state.", "r²SCAN+rVV10 puts Cu's and Ag's filled d levels too high, so such a compound's gap is typically 0.6 to 1.1 eV too narrow, and can close."], "structure": {"cell": {"a": 14.328, "b": 4.417, "c": 11.49, "beta": 92.95}, "sites": [["Ag", "2a", 0, 0, 0], ["Ag", "4i", 0.0253, 0, 0.2529], ["Ag", "4i", 0.3668, 0, 0.0318], ["Ba", "4i", 0.2484, 0, 0.7136], ["La", "2d", 0, 0.5, 0.5], ["Se", "4i", 0.1366, 0, 0.449], ["Se", "4i", 0.1627, 0, 0.096], ["Se", "4i", 0.4189, 0, 0.2546]], "relaxed_in": "r²SCAN+rVV10", "starting_structure": "a calculated one, made by putting other elements into a structure from the Materials Project or the Crystallography Open Database and relaxing it with the learned potential PET-OMat"}, "values": {"filled_shells": {"Ag 4d": {"electrons_per_atom": 9.8, "centre_eV": -3.75, "lower_mark_eV": -4.8, "upper_mark_eV": -2.0}, "Ba 5p": {"electrons_per_atom": 6.0, "centre_eV": -12.99, "lower_mark_eV": -13.6, "upper_mark_eV": -12.1}, "La 5d": {"electrons_per_atom": 1.9, "centre_eV": null, "lower_mark_eV": null, "upper_mark_eV": -1.3}, "La 4f": {"electrons_per_atom": 0.2, "centre_eV": -1.42, "lower_mark_eV": -3.5, "upper_mark_eV": -0.5}, "Se 4p": {"electrons_per_atom": 5.0, "centre_eV": -2.45, "lower_mark_eV": -4.7, "upper_mark_eV": -0.7}}, "shares_within_0.3_eV_of_the_valence_band_top_percent": {"Se 4p": 67, "Ag 4d": 25, "Ba 5d": 3, "La 5d": 1, "La 4f": 1, "the rest": 3}, "shares_within_0.3_eV_of_the_conduction_band_bottom_percent": {"La 5d": 48, "Ba 5d": 28, "Se 4p": 8, "Ag 4d": 2, "La 4f": 2, "the rest": 12}, "shares_of_the_highest_filled_state_percent": {"Se 4p": 69, "Ag 4d": 25, "Ba 5d": 2, "La 4f": 2, "the rest": 2}, "shares_of_the_lowest_empty_state_percent": {"La 5d": 52, "Ba 5d": 30, "Se 4p": 6, "Ag 4d": 1, "the rest": 11}}, "ground_state": {"method": "r²SCAN+rVV10", "program": "our DFT code", "energy_above_hull_meV_per_atom": 0, "magnetic_order": "none"}, "notes_on_the_results": {"notes": ["Part of La 5d lies far down, among the s bands, which pull its lower mark down to −11.3 eV, and can pull its centre too, which comes out at −3.36 eV, so neither is given as a value.", "The highest energy at which Ba 5p holds most of the states is −12.88 eV, with no empty range between that and the next filled states."]}, "run_times": {"this_property": ["Our DFT code, r²SCAN+rVV10 single point with density of states, 2 runs (14 atoms, 108 k-points, 845-point k-mesh for the density of states): 75 to 80 s each on 16 vCPUs (AMD EPYC).", "Of these, the runs added for the analysis of the shells (methods run: r²SCAN+rVV10) used 20 vCPU-minutes.", "Of these, the runs added for the analysis of the band edges (methods run: r²SCAN+rVV10) used 21 vCPU-minutes.", "A calculation may also rest on runs that weren't added for it."]}}